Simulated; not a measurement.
{"formula": "C15H17NO2S", "space_group": "P-1", "property": "relaxed structure and formation energy", "method": {"name": "r²SCAN+rVV10", "program": "dft", "known_error": "On molecular and organic crystals with hydrogen in our tests, none with a Hubbard U, it put 14 formation energies 0.1 eV per atom below their measured enthalpies, and made volumes 5% too small, on average. Its competing phases and elements may have used any of our builds. Put on one zero, their energies agreed within 0.13 meV per atom in nine of ten, but about one magnetic run in fifty ended in another state."}, "notes": ["The hull is built from a list of measured and predicted phases of these elements, in the same method. Most of those were relaxed by a learned potential and then loosely by DFT, which in a few left the potential's cell as it was.", "The formation energy leaves out zero-point energy, which matters with so much hydrogen, and in our tests those of compounds rich in N–H bonds lay 0.06 to 0.19 eV per atom below their measured enthalpies.", "The cohesive energy is relative to free atoms, and not to free molecules.", "An organic compound can lie far above the hull and still keep, since its bonds change only over high barriers.", "The groups are judged by their atoms' distances, and leave out bonds to metals.", "A label such as C1 counts that element's sites, in the structure's order.", "The formation energy is relative to graphite, H₂ molecules, O₂ molecules, N₂ molecules and orthorhombic S₈.", "Our list of phases has no other structure of this formula, so none was compared.", "In a crystal of molecules, the gap in r²SCAN+rVV10 was typically 35 to 45% narrower than by G₀W₀ in our tests."], "values": {"formation_energy_eV_per_atom": -0.153, "energy_above_hull_meV_per_atom": 164, "cohesive_energy_eV_per_atom": 4.85, "band_gap_eV": 3.71, "gap_is_direct": false, "least_direct_gap_eV": 3.73, "density_g_per_cm3": 1.36, "volume_Å3_per_atom": 9.36, "magnetic_order": "none", "covalent_groups_of_non_metals_per_formula_unit": {"C15H17NO2S": 1}, "dimensions_of_bonding": 0, "is_polar": false, "nearest_neighbours_Å": {"H–N": 1.02, "C–H": 1.08, "C–C": 1.39, "O–S": 1.44}, "neighbours": {"C1, C2 and C14": "3 H at 1.09 to 1.10 Å and 1 C at 1.50 Å", "C3, C5, C7, C8, C9, C10 and C15": "1 H at 1.08 to 1.09 Å and 2 C at 1.39 to 1.40 Å (C–C–C 119 to 121°)", "C4, C6 and C11": "3 C at 1.39 to 1.50 Å", "C12": "2 C at 1.39 and 1.40 Å and 1 N at 1.43 Å", "C13": "2 C at 1.39 Å (121° apart) and 1 S at 1.75 Å", "H1, H2, H3, H4, H5, H6, H7, H8, H9, H10, H11, H12, H13, H14, H15 and H16": "1 C at 1.08 to 1.10 Å", "H17": "1 N at 1.02 Å, facing 1 O at 1.90 Å (N–H···O 164°)", "O1 and O2": "1 S at 1.44 Å", "N": "1 H at 1.02 Å, 1 C at 1.43 Å and 1 S at 1.65 Å (C–N–S 119°)", "S": "2 O at 1.44 Å (119° apart), 1 N at 1.65 Å and 1 C at 1.75 Å"}, "lowest_mixture_of_other_formulas": [{"formula": "C", "share_of_atoms": 0.354}, {"formula": "CH4", "space_group": "I-43m", "share_of_atoms": 0.312, "formation_energy_eV_per_atom": -0.258, "structure_is_from": "the Materials Project"}, {"formula": "H2O", "space_group": "R-3", "share_of_atoms": 0.167, "formation_energy_eV_per_atom": -1.067, "structure_is_from": "the Materials Project"}, {"formula": "(NH4)2S", "space_group": "Fm-3m", "share_of_atoms": 0.115, "formation_energy_eV_per_atom": -0.377, "structure_is_from": "OQMD"}, {"formula": "(NH4)2S5", "space_group": "P2_1/c", "share_of_atoms": 0.052, "formation_energy_eV_per_atom": -0.3, "structure_is_from": "the Materials Project"}], "energy_above_that_mixture_meV_per_atom": 164}, "structure": {"cell": {"a": 8.505, "b": 9.031, "c": 10.134, "alpha": 70.32, "beta": 82.82, "gamma": 66.86}, "sites": [["C", "2i", 0.0387, 0.3505, 0.2918], ["C", "2i", 0.0871, 0.0065, 0.6827], ["C", "2i", 0.0839, 0.8427, 0.9381], ["C", "2i", 0.1125, 0.4929, 0.7065], ["C", "2i", 0.1638, 0.7403, 0.0662], ["C", "2i", 0.1768, 0.8913, 0.8193], ["C", "2i", 0.1784, 0.3642, 0.8321], ["C", "2i", 0.1901, 0.4703, 0.5809], ["C", "2i", 0.3149, 0.2154, 0.8336], ["C", "2i", 0.3274, 0.3224, 0.58], ["C", "2i", 0.341, 0.6781, 0.0804], ["C", "2i", 0.3551, 0.8292, 0.8341], ["C", "2i", 0.3885, 0.1959, 0.7067], ["C", "2i", 0.4237, 0.5635, 0.2196], ["C", "2i", 0.4357, 0.7224, 0.9621], ["H", "2i", -0.0156, 0.7104, 0.7764], ["H", "2i", 0.0544, 0.1096, 0.0704], ["H", "2i", 0.0511, 0.9556, 0.3043], ["H", "2i", 0.0721, 0.2581, 0.3959], ["H", "2i", 0.1509, 0.3816, 0.2496], ["H", "2i", 0.087, 0.7086, 0.1572], ["H", "2i", 0.1171, 0.121, 0.6438], ["H", "2i", 0.124, 0.946, 0.6005], ["H", "2i", 0.1214, 0.3806, 0.9308], ["H", "2i", 0.1417, 0.5697, 0.4826], ["H", "2i", 0.3648, 0.1175, 0.9318], ["H", "2i", 0.3867, 0.3049, 0.4826], ["H", "2i", 0.385, 0.4545, 0.2576], ["H", "2i", 0.3851, 0.6299, 0.2979], ["H", "2i", 0.426, 0.327, 0.0321], ["H", "2i", 0.4373, 0.4846, 0.7863], ["H", "2i", 0.4043, 0.906, 0.6201], ["O", "2i", 0.3474, 0.0631, 0.1655], ["O", "2i", 0.3615, 0.9756, 0.4251], ["N", "2i", 0.4586, 0.8712, 0.7159], ["S", "2i", 0.4467, -0.0024, 0.2915]], "relaxed_in": "r²SCAN+rVV10", "before_relaxation": {"source": "a measured one from the Crystallography Open Database", "space_group": "P-1", "cell": {"a": 8.64, "b": 9.707, "c": 10.518, "alpha": 66.97, "beta": 81.37, "gamma": 64.82}, "sites": [["C", "2i", 0.0108, 0.3646, 0.2868], ["C", "2i", 0.0794, 0.0286, 0.6766], ["C", "2i", 0.0788, 0.8537, 0.9267], ["C", "2i", 0.1323, 0.4792, 0.7106], ["C", "2i", 0.1579, 0.746, 0.052], ["C", "2i", 0.1706, 0.9062, 0.8112], ["C", "2i", 0.1989, 0.3478, 0.8329], ["C", "2i", 0.1998, 0.4602, 0.5887], ["C", "2i", 0.3281, 0.2021, 0.8331], ["C", "2i", 0.3295, 0.3162, 0.5855], ["C", "2i", 0.3321, 0.6828, 0.0696], ["C", "2i", 0.3463, 0.8419, 0.8284], ["C", "2i", 0.3925, 0.1869, 0.7088], ["C", "2i", 0.4181, 0.5643, 0.2079], ["C", "2i", 0.4274, 0.7302, 0.9553], ["H", "2i", 0.0359, 0.7052, 0.7218], ["H", "2i", 0.0394, 0.1073, 0.0812], ["H", "2i", 0.0419, 0.9372, 0.3113], ["H", "2i", 0.0773, 0.3102, 0.371], ["H", "2i", 0.0825, 0.3888, 0.2097], ["H", "2i", 0.0918, 0.715, 0.127], ["H", "2i", 0.1079, 0.1218, 0.6472], ["H", "2i", 0.114, 0.9795, 0.608], ["H", "2i", 0.1554, 0.3583, 0.9166], ["H", "2i", 0.1568, 0.5471, 0.5058], ["H", "2i", 0.3713, 0.1151, 0.9159], ["H", "2i", 0.3739, 0.3063, 0.5018], ["H", "2i", 0.3746, 0.4805, 0.2457], ["H", "2i", 0.3949, 0.6216, 0.2697], ["H", "2i", 0.4541, 0.3126, 0.0367], ["H", "2i", 0.4607, 0.4847, 0.8038], ["H", "2i", 0.4621, 0.8544, 0.6462], ["O", "2i", 0.3482, 0.078, 0.1681], ["O", "2i", 0.3662, 0.9753, 0.4222], ["N", "2i", 0.4516, 0.887, 0.7134], ["S", "2i", 0.4492, 0.0016, 0.2915]]}}, "measured": ["Measured at 299 K: a = 8.640 Å, b = 9.707 Å, c = 10.518 Å, α = 66.97°, β = 81.37° and γ = 64.82° (Gowda et al., Acta Crystallographica E, 2010; COD 2224713). The relaxed volume is 8.2% smaller. In the measured cell, the relaxed fractional coordinates put every atom but H within 0.23 Å of its measured place, and every H within 0.74 Å. A measured place of H is often rough, above all where it was found with X-rays, which hardly see H and put it too near the atom that it is bonded to."], "notes_on_the_results": {"notes": ["DFT reaches this structure both by itself and after a learned potential has taken the relaxation's first steps. No distortion of lower symmetry was looked for, except any that an order of spins or orbitals brings, so the crystal may be unstable against one.", "Its volume ends 8% smaller and its cell's b ends 7% shorter than in the measured structure from which it began. The calculation leaves out thermal and zero-point expansion.", "The strongest bonds, judged by their lengths, form separate C₁₅H₁₇O₂NS groups, and the shortest contact between those is H–O at 1.90 Å. Between atoms other than H it is O–N at 2.89 Å.", "No moments survive from a start with parallel spins.", "The band gap is indirect, from the zone-boundary point k = (0, 0, 0.5) to a point near k = (−0.28, 0.32, 0.36). The least direct gap lies at a point near k = (−0.08, 0.27, 0.45). Here k is in the reciprocal axes of the conventional cell."]}, "run_times": {"relaxation_and_ground_state": ["The learned potential PET-MAD, first guess at the structure, which DFT may not use (72 atoms): 60 s on 4 vCPUs (AMD EPYC).", "r²SCAN+rVV10 single point, 2 runs (72 atoms, 18 k-points, spin-polarised): 12 to 37 s each on 16 vCPUs.", "r²SCAN+rVV10 relaxation, 5 runs (72 atoms): from 7 s (12 k-points, 2 steps) to 1.9 min (18 k-points, 15 steps) on 16 vCPUs, summing to 3.5 min.", "r²SCAN+rVV10 single point with band energies, 3 runs (72 atoms, 18 k-points): from 13 s (bands at 30 k-points) to 39 s (bands at 70 k-points) on 16 vCPUs, summing to 77 s.", "Together these used 93 vCPU-minutes."]}}